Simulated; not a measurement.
{"film": "amorphous MgAl₂O₄", "guest": "Mg", "charge": "+2", "method": "Plane-wave PAW DFT in our DFT code, at Γ, in fixed periodic cells with one added atom of the guest. Many starts were proposed by a learned potential, and r²SCAN found every structure here, with a cutoff of 330 eV, coarse grids and a held total spin. Energies are single points at those structures, with a free spin and the program's search for lower electronic states, in r²SCAN, r²SCAN+rVV10 and PBEsol at 570 eV, and in HSE06 and DD-PBE0 at 510 eV. (The cutoffs are smooth, and the program's warnings quote their upper ends, 10% higher.) Another method may prefer another site, spin or path than r²SCAN's. DD-PBE0 is PBE0 with 1/ε∞ of exact exchange, here 0.36. A full shell with a wide gap was tested for a magnetic state only in r²SCAN. There is no spin–orbit coupling, and no thermal or zero-point term. A cell's highest filled and lowest empty Kohn–Sham levels are given where they lie at the guest, shifted for its images, which can put them outside the gap.", "cells": "The film is modelled by 6 periodic cells, with no surface, which were chosen from 8 for a low energy and a wide gap. First the learned potential PET-MAD-S 1.6 quenched them from the melt at a median rate of about 60 K/ps, with springs to keep hot anions from pairing. r²SCAN, in an earlier build of our DFT code, then aged each by keeping whichever of over 100 local disturbances lowered it, and r²SCAN+rVV10 relaxed it to zero stress. This record uses 2 of them.", "check_against_measurements": "This film and charge haven't been checked. In the method's main check, which it missed, singly charged ions' barriers in SiO₂ and As₂Se₃ were about a quarter too low. Six looser comparisons were from 56% too low to 31% too high, and four disputed or doubtful measurements were missed by factors of 2 to 9.", "known_errors": "Cells' barriers scatter by a median 21% of their mean. A missed chain leaves a barrier too high, and a missed site too low. Searched twice as hard from another seed, 11 barriers under 2.8 eV moved by a mean of 7% (37% at worst). Higher ones are usually too high: 11 moved by a mean of 12% (39% at worst), mostly downwards. The RPA, at r²SCAN's structures, differed from 113 full shells' barriers by a mean of 4%, and VASP's r²SCAN from 14 barriers by 1%. In cells four times as large, 9 barriers at charge +1 moved by a mean of 1.4%, and 3 other saddles weren't found again. Real films have rarer and deeper traps, and other defects, than a few small cells do.", "film_alone": {"atoms_in_a_cell": {"Al": 30, "Mg": 15, "O": 60}, "density_g_per_cm3": 3.11, "r²SCAN_permittivity_at_Γ_as_a_median_of_three_cells": {"static": 8.49, "optical": 2.79}, "gap_at_Γ_eV": {"r²SCAN": 4.29, "r²SCAN+rVV10": 4.22, "PBEsol": 3.54, "HSE06": 5.33, "DD-PBE0": 7.17}}, "definitions": "A cell's barrier is the highest top on the lowest chain of hops found that takes the guest from its lowest site to a site at least 10 Å away, and counts from the lowest site. The search, in r²SCAN, pulled the guest from the low sites in many directions, ran elastic bands between some of them, converged the saddles that mattered, and relaxed to both sides of each. The other methods were run only at the first site and r²SCAN's one or two highest tops, so they can miss their own highest. It's that atom's own barrier, with no field and no other defect. The charge is the whole cell's, and the barrier has no correction for its images. The film's strain energy is that of its atoms as they stand, with the guest taken away, over the untouched film. Its lasting change compares the last site with the first, each emptied and relaxed. Two of the film's atoms count as bonded up to 0.33 Å over their covalent radii's sum, unless both are Si, Ge, B or P and they share two or more N, O or C neighbours. A bond is listed as broken or made only if their distance also changes by over 0.5 Å, and a metal's contacts with metals, Si or Ge aren't listed.", "this_charge's_mean_energy_over_the_stablest_at_mid-gap_eV": {"r²SCAN": 0.0, "HSE06": 0.0}, "mean_barrier_eV": {"r²SCAN": 2.15, "r²SCAN+rVV10": 2.15, "PBEsol": 2.04, "HSE06": 2.16, "DD-PBE0": 2.22}, "methods_spread_percent_of_r²SCAN's": 8, "methods_agree_on_the_cells'_order": false, "rates": {"about": "log₁₀ of the rate a second of such a move, from each method's mean barrier, with an assumed prefactor of 10¹³ a second, no field, and the film and the charge unchanged. An error of 0.2 eV is 1.5 powers of ten at 400 °C.", "100 °C": {"r²SCAN": -16.0, "r²SCAN+rVV10": -16.0, "PBEsol": -14.6, "HSE06": -16.2, "DD-PBE0": -17.0, "r²SCAN's_slowest_and_fastest_cells": [-16.7, -15.4]}, "400 °C": {"r²SCAN": -3.1, "r²SCAN+rVV10": -3.1, "PBEsol": -2.3, "HSE06": -3.2, "DD-PBE0": -3.6, "r²SCAN's_slowest_and_fastest_cells": [-3.5, -2.8]}}, "by_cell": {"cell 1": {"search": "169 pulls and 8 bands met 82 sites and 18 converged saddles, in 5,595 force calls, of which the last 3,775 gained little or nothing.", "barrier_eV": {"r²SCAN": 2.1, "r²SCAN+rVV10": 2.11, "PBEsol": 2.08, "HSE06": 2.06, "DD-PBE0": 2.08}, "r²SCAN": {"lowest_site": {"film's_bonds_changed": {"broken": {"Mg–O": 1}}, "neighbours_Å": "O 1.97, O 2.03, O 2.04, O 2.10, O 2.40", "guest's_Bader_charge_e": 1.75, "cell's_moment_μB": 0, "film's_strain_energy_eV": 2.66, "atoms_within_3.6_Å_of_the_guest_xyz": "O -0.85 -0.89 1.53; O 0.42 1.99 0.02; O -1.70 -0.64 -0.93; O 1.06 -0.58 -1.71; O 1.99 -0.48 1.25; Al 2.46 -0.75 -0.48; Al -0.93 2.49 -1.11; Al -2.11 -1.89 0.66; Mg 0.86 -1.77 2.35; Al -1.34 -0.38 -2.77; Al -3.02 0.50 -0.53; O -1.49 1.39 -2.36; O -2.38 2.04 0.01; O 1.77 -2.56 -0.51; Al -1.21 0.12 2.97; O 2.91 0.98 -0.96; Al 2.20 2.39 -0.22; Al 0.83 -2.46 -2.20; Mg -0.08 3.04 1.70; Mg 1.95 1.14 -2.72; O -1.09 1.84 2.84"}, "highest_top": {"distance_from_the_lowest_site_Å": 7.9, "film's_bonds_changed_since_then": {"broken": {"Mg–O": 1}, "made": {"Mg–O": 3}}, "neighbours_Å": "O 1.90, O 1.91, O 1.97, O 2.56", "guest's_Bader_charge_e": 1.74, "cell's_moment_μB": 0, "film's_strain_energy_eV": 4.48, "atoms_within_3.6_Å_of_the_guest_xyz": "O 0.54 0.20 -1.82; O -1.01 0.75 1.44; O 1.68 0.08 1.02; O -0.55 -2.29 -1.00; Mg -1.62 -1.02 1.98; Al 1.79 -1.69 1.24; O 0.12 -2.11 1.81; Mg 0.61 1.35 2.40; Mg -0.74 1.75 -2.09; Al -0.02 -1.35 -2.53; O 0.09 2.90 -0.62; O -2.76 -1.37 0.41; Mg 2.94 1.30 -0.02; O 2.07 -2.66 -0.17; O -2.53 1.29 -1.99; Al -2.17 2.06 1.79; Al -2.22 -2.69 -0.60"}, "hops": [{"top_eV": 2.08, "neighbours_at_the_top_Å": "O 1.84, O 1.90, O 1.92, O 2.15, O 2.46, O 2.55", "next_site_eV": 0.37, "neighbours_there_Å": "O 1.96, O 1.96, O 1.97, O 1.98, O 2.59", "guest_moves_Å": 4.4, "film's_largest_move_Å": 0.7, "lesser_sites_passed": 1}, {"top_eV": 1.98, "neighbours_at_the_top_Å": "O 1.89, O 1.91, O 2.18, O 2.39, O 2.65", "next_site_eV": 1.23, "neighbours_there_Å": "O 1.94, O 1.94, O 2.02, O 2.23, O 2.40, Mg 2.60", "guest_moves_Å": 3.0, "film's_largest_move_Å": 2.3}, {"top_eV": 2.1, "neighbours_at_the_top_Å": "O 1.90, O 1.91, O 1.97, O 2.56", "next_site_eV": 0.0, "neighbours_there_Å": "O 1.97, O 2.03, O 2.04, O 2.10, O 2.40", "guest_moves_Å": 5.1, "film's_largest_move_Å": 2.3, "lesser_sites_passed": 4}], "film's_bonds_changed_at_the_end": "none", "lasting_change_in_the_film_eV": 0.0}}, "cell 2": {"search": "6 paths that a learned potential proposed, 487 pulls and 21 bands met 122 sites and 45 converged saddles, in 13,468 force calls, of which the last 3,870 gained little or nothing. It had gone on from a lower site that was found after it first ended.", "barrier_eV": {"r²SCAN": 2.2, "r²SCAN+rVV10": 2.18, "PBEsol": 2.0, "HSE06": 2.26, "DD-PBE0": 2.37}, "r²SCAN": {"lowest_site": {"film's_bonds_changed": {"broken": {"Al–O": 3, "Mg–O": 11}, "made": {"Al–O": 4, "Mg–O": 8}}, "neighbours_Å": "O 1.93, O 2.09, O 2.12, O 2.14, O 2.19", "guest's_Bader_charge_e": 1.75, "cell's_moment_μB": 0, "film's_strain_energy_eV": 4.39, "atoms_within_3.6_Å_of_the_guest_xyz": "O -0.83 0.56 -1.65; O 1.33 1.15 1.12; O -1.90 -0.19 0.92; O 1.97 -0.76 -0.34; O 0.13 -2.07 0.69; Al 1.89 -1.73 1.23; Mg -0.90 -1.45 2.30; O 0.33 -2.14 -2.08; O -1.04 2.24 1.76; Al -1.11 2.27 -1.72; Al 1.93 -1.41 -1.95; Al 2.97 0.64 0.60; Al -2.50 1.58 0.93; Mg -1.26 -1.02 -2.70; Al 0.08 -3.13 -0.67; Mg 0.58 3.02 1.03; Mg 1.06 0.71 3.03; O 0.25 3.19 -0.97; O 1.11 -1.56 2.84"}, "highest_top": {"distance_from_the_lowest_site_Å": 4.4, "film's_bonds_changed_since_then": {"broken": {"Al–O": 4, "Mg–O": 10}, "made": {"Al–O": 3, "Mg–O": 12}}, "neighbours_Å": "O 1.90, O 2.01, O 2.04, O 2.05, O 2.12", "guest's_Bader_charge_e": 1.75, "cell's_moment_μB": 0, "film's_strain_energy_eV": 4.36, "atoms_within_3.6_Å_of_the_guest_xyz": "O -1.79 -0.22 -0.58; O 1.96 0.17 0.41; O -0.19 1.45 1.42; O 0.81 -0.28 -1.86; O -0.20 -1.97 0.75; Al -1.86 -1.86 -0.01; Al 2.39 0.39 -1.32; Al 1.70 1.60 1.49; Mg 1.97 -1.87 0.70; Mg -1.87 2.33 0.46; Al 0.27 0.83 -3.13; Mg 0.72 -2.36 -2.17; O -0.06 2.40 -2.33; Al -0.62 1.03 3.14; Al -3.29 0.63 -1.04; O -2.62 -1.26 2.05; O 2.46 2.10 -1.50"}, "hops": [{"top_eV": 1.0, "neighbours_at_the_top_Å": "O 1.91, O 1.98, O 2.02, O 2.11", "next_site_eV": 0.58, "neighbours_there_Å": "O 1.98, O 2.02, O 2.08, O 2.09, O 2.24, O 2.37", "guest_moves_Å": 2.0, "film's_largest_move_Å": 2.1, "lesser_sites_passed": 2}, {"top_eV": 2.18, "neighbours_at_the_top_Å": "O 2.01, O 2.01, O 2.04, O 2.08, O 2.29", "next_site_eV": 0.73, "neighbours_there_Å": "O 1.95, O 1.96, O 2.02, O 2.06, O 2.20", "guest_moves_Å": 2.4, "film's_largest_move_Å": 1.6, "lesser_sites_passed": 5}, {"top_eV": 2.2, "neighbours_at_the_top_Å": "O 1.90, O 2.01, O 2.04, O 2.05, O 2.12", "next_site_eV": 1.39, "neighbours_there_Å": "O 1.96, O 2.00, O 2.02, O 2.18, O 2.27", "guest_moves_Å": 2.6, "film's_largest_move_Å": 1.8, "lesser_sites_passed": 5}, {"top_eV": 2.1, "neighbours_at_the_top_Å": "O 1.93, O 2.12, O 2.19, O 2.46, O 2.60", "next_site_eV": 1.18, "neighbours_there_Å": "O 1.96, O 1.99, O 2.02, O 2.04, O 2.30, O 2.67", "guest_moves_Å": 2.2, "film's_largest_move_Å": 0.7, "lesser_sites_passed": 1}, {"top_eV": 1.65, "neighbours_at_the_top_Å": "O 1.86, O 1.87, O 1.87, O 2.56, O 2.59", "next_site_eV": 1.18, "neighbours_there_Å": "O 1.86, O 1.93, O 1.93, O 1.98, O 2.64", "guest_moves_Å": 1.8, "film's_largest_move_Å": 1.7}, {"top_eV": 1.93, "neighbours_at_the_top_Å": "O 1.93, O 1.93, O 1.98, O 2.19, O 2.56", "next_site_eV": 0.87, "neighbours_there_Å": "O 2.00, O 2.05, O 2.06, O 2.09, O 2.33", "guest_moves_Å": 3.7, "film's_largest_move_Å": 1.6, "lesser_sites_passed": 2}], "film's_bonds_changed_at_the_end": {"broken": {"Al–O": 3, "Mg–O": 10}, "made": {"Al–O": 3, "Mg–O": 11}}, "lasting_change_in_the_film_eV": -1.19}}}, "doubts": ["Some of these results are doubtful; see the notes after them."], "notes_on_the_results": {"doubts": ["In the single step over the highest top in cell 2, one of the film's atoms moves 1.5 Å, and the guest only 0.3 Å. That may be what frees the guest, or a lower chain may avoid it."]}, "run_times": ["further relaxations at one charge, in r²SCAN at the searches' cutoff, in our DFT code, 2 runs (106 atoms): 551 to 1,223 s each on 8 vCPUs (AMD EPYC, Intel Xeon).", "a stretch of the search for hops, in r²SCAN at the searches' cutoff, in our DFT code, 2 runs (106 atoms): 3,744 to 5,129 s each on 16 vCPUs (AMD EPYC).", "single points in r²SCAN, with the search for lower states, in our DFT code, 7 runs (105 to 106 atoms): 44 to 541 s each on 8 vCPUs (AMD EPYC, AMD EPYC 9755, Intel Xeon).", "single points in r²SCAN, then r²SCAN+rVV10, then PBEsol, with the search for lower states, in our DFT code, 6 runs (106 atoms): 59 to 312 s each on 8 vCPUs (AMD EPYC 9755, Intel Xeon).", "single points in HSE06, then DD-PBE0, with the search for lower states, in our DFT code, 6 runs (106 atoms): 13 to 24 s each on one H100.", "relaxations of the film with the guest taken out, in r²SCAN at the searches' cutoff, in our DFT code, 3 runs (105 atoms): 129 to 264 s each on 4 vCPUs (AMD EPYC, AMD EPYC 9755).", "bands that could complete a lower chain, in r²SCAN at the searches' cutoff, in our DFT code, 2 runs (106 atoms): 28 to 29 s each on one H100.", "a stretch of the search for hops, in r²SCAN at the searches' cutoff, in our DFT code, 2 runs (106 atoms): 230 to 314 s each on one H100.", "searches for saddles and their ends with a learned potential, and not DFT, 2 runs (106 atoms): 202 to 379 s each on one shared H100.", "saddles from proposed paths, in r²SCAN at the searches' cutoff, in our DFT code (106 atoms): 54 s on one H100."]}